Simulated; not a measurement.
{"molecule": "Mg(NHMe)2", "what": "The cross section and rate for the ionisation of bis(methylamido)magnesium by electrons, with its polarisability, in the gas", "formula": "C2H8MgN2", "ligands": {"NHMe": "methylamido"}, "about": "Each species is calculated as one molecule in vacuum, in its lowest form found. Molecules are chosen to fill series, and some have never been made.", "series": ["The ions of M(NHMe)2, in the gas", "The ions of Mg(NHMe)X, in the gas", "The ions of MgX2, in the gas", "The ions of MgCp₂₋ₙ(NHMe)ₙ, in the gas", "The ions of MgH₂₋ₙ(NHMe)ₙ, in the gas", "The ions of MgCl₂₋ₙ(NHMe)ₙ, in the gas", "The ions of Mg(NHMe)₂₋ₙ(NEtMe)ₙ, in the gas"], "method": {"structure": "The lowest form found of the neutral, a singlet, from starts that the learned potential OrbMol-v2 proposed. It was relaxed in ωB97X-D3(BJ), in PySCF.", "cross_section": "The binary-encounter-Bethe (BEB) model of Kim and Rudd (Phys. Rev. A 50, 3954), a formula with no fitted constant, on the binding and kinetic energies of Hartree–Fock orbitals from PySCF 2.15.1. Those are in def2-TZVP. The level with the largest share (100%) of the orbital that ωB97X-D3(BJ)'s ion lacks is moved to ωB97M-V's vertical ionisation energy, as is any that lies above that, and the others keep Hartree–Fock's energies, which are often too deep. The rates depend strongly on those levels, so they're rougher than the peak. It's the total over all the ions that a collision gives, but leaves out excitation followed by autoionisation. Orbitals of like energies are listed together. Atoms beyond Ne have that basis uncontracted, and SBKJC core potentials, after Huo and Kim (Chem. Phys. Lett. 319, 576). Ionisation from those cores is left out.", "on_G₀W₀'s_levels": "The same sum, on ωB97X-D3(BJ)'s orbitals in that basis, with their binding energies from PySCF's G₀W₀ (density-fitted, by analytic continuation), and with no level moved. Each estimates a band of the photoelectron spectrum, without spin–orbit coupling, though beyond about 20 eV a real band often breaks up into satellites. Levels that DFT puts deeper than 40 eV only keep DFT's energies, and are marked so. A level's make-up is Löwdin's, in the free atoms' orbitals.", "dipole_and_polarisability": "ωB97M-V without its VV10 term, in PySCF, with all electrons in x2c-TZVPPall and diffuse functions. The polarisability is the electronic part alone, from the dipole in small static fields."}, "checks_against_measurements": ["On 13 measured peak cross sections of main-group molecules (etchants, CO2 and halides of Si, Ga, Ge and Sn), BEB on Hartree–Fock's levels is off by a mean of 1.54 Å² (20.6%), and it misses the limits that were set beforehand (20% in values, 50% in their differences, and 85% of those with the right sign). Its mean signed error is -9.8%, and its largest is 3.71 Å². Its differences between related molecules are 38% off, and 10 of the 11 that are clearly not zero have the right sign. On those 13, BEB on G₀W₀'s levels is off by 22.7%, and misses the limits too. On 7 more (alcohols, oxides of nitrogen and C2H2), which are too few to judge, the two are off by 12.5% and 20.6%, or 16.1% and 19.5% with a rough value for SiMe4.", "The rates, and the cross sections away from the peak, aren't checked.", "On 240 measured photoelectron bands up to 20 eV, of 50 small closed-shell molecules with no metal (matched in order), G₀W₀ is off by a mean of 0.24 eV (1.6%) and at most 1.0 eV, which passes the limit of 3% that was set beforehand. On 58 measured first bands of closed shells, many with heavy atoms, G₀W₀ is off by a mean of 0.15 eV (1.3%) and at most 0.5 eV, which passes the limit of 3% that was set beforehand. Radicals' aren't checked.", "On 16 measured polarisabilities (of hydrides, halides, three metallocenes and OsO4), ωB97M-V is off by a mean of 0.31 Å³ (3.6%), which passes the limit of 6% that was set beforehand, as do its trends. It had no case like this one, so this counts as unchecked."], "vertical_ionisation_energy_eV": {"ωB97M-V": 7.98, "PBE0-D3(BJ)": 7.44, "r²SCAN-D4": 7.14, "B2GP-PLYP-D3(BJ)": 7.95, "CCSD(T)": 8.04}, "Hartree–Fock_orbitals_[binding_eV,kinetic_eV,electrons]": [[8.9, 38.0, 4, "moved to the ionisation energy"], [11.7, 38.1, 2], [12.3, 33.9, 2], [14.4, 35.2, 4], [15.1, 26.3, 4], [16.4, 30.2, 4], [23.2, 38.0, 4], [30.0, 46.5, 4], [305.6, 436.0, 4], [421.4, 601.9, 4]], "BEB_cross_section_Å²": {"8 eV": 0.00776, "10 eV": 0.834, "12 eV": 1.63, "15 eV": 3.09, "20 eV": 6.17, "30 eV": 10.3, "50 eV": 13.6, "70 eV": 14.1, "100 eV": 13.6, "200 eV": 10.6, "500 eV": 6.13, "1000 eV": 3.69}, "its_peak": {"eV": 70, "Å²": 14.1}, "BEB_rate_coefficient_for_Maxwellian_electrons_m³_per_s": {"kT = 2 eV": {"value": 8.9e-16, "with_the_methods'_highest_and_lowest_ionisation_energies": [8.6e-16, 1.5e-15]}, "kT = 3 eV": {"value": 5.1e-15, "with_the_methods'_highest_and_lowest_ionisation_energies": [4.9e-15, 7.4e-15]}, "kT = 5 eV": {"value": 2.5e-14, "with_the_methods'_highest_and_lowest_ionisation_energies": [2.5e-14, 3.2e-14]}, "kT = 10 eV": {"value": 1.1e-13, "with_the_methods'_highest_and_lowest_ionisation_energies": [1.1e-13, 1.3e-13]}}, "on_G₀W₀'s_levels": {"G₀W₀_levels_[binding_eV,kinetic_eV,electrons,make-up]": [[8.2, 38.7, 4, "84% N 2p"], [11.0, 39.6, 2, "61% N 2p"], [11.7, 34.4, 2, "44% N 2p, 25% H 1s"], [13.6, 35.4, 2, "38% C 2p, 35% N 2p"], [13.7, 35.9, 2, "41% N 2p, 34% C 2p"], [14.2, 26.7, 4, "55% C 2p, 31% H 1s"], [15.3, 31.4, 2, "37% C 2p, 36% N 2p"], [15.4, 30.5, 2, "37% N 2p, 35% C 2p"], [20.8, 39.2, 4, "36% H 1s, 28% C 2s"], [25.9, 47.1, 4, "48% N 2s, 22% C 2s"], [279.6, 435.6, 4, "99% C 1s", "DFT's"], [390.3, 601.5, 4, "100% N 1s", "DFT's"]], "BEB_cross_section_Å²": {"10 eV": 0.703, "12 eV": 1.56, "15 eV": 3.27, "20 eV": 6.65, "30 eV": 11.2, "50 eV": 14.6, "70 eV": 15.1, "100 eV": 14.5, "200 eV": 11.2, "500 eV": 6.49, "1000 eV": 3.9}, "its_peak": {"eV": 68, "Å²": 15.1}, "BEB_rate_coefficient_for_Maxwellian_electrons_m³_per_s": {"kT = 2 eV": 8.3e-16, "kT = 3 eV": 5e-15, "kT = 5 eV": 2.6e-14, "kT = 10 eV": 1.2e-13}, "agreement": "Its first level, at 8.17 eV, is 2% above ωB97M-V's vertical ionisation energy. Its peak is 7% above that on Hartree–Fock's levels, and its rate at kT = 3 eV is within 1% of theirs."}, "in_ωB97M-V": {"dipole_moment_D": 0.45, "mean_polarisability_Å³": 10.4}, "atoms_in_ωB97X-D3(BJ)_Å": "Mg 0.000 0.000 0.000; C -1.484 -2.465 0.910; N -1.432 -1.231 0.138; H -2.279 -2.465 1.681; H -0.533 -2.624 1.448; H -1.639 -3.367 0.285; H -2.307 -1.097 -0.350; C 1.699 2.387 0.726; N 1.436 1.229 -0.116; H 1.703 3.344 0.167; H 2.664 2.325 1.268; H 0.917 2.487 1.500; H 2.157 1.148 -0.820", "run_times": ["ωB97X-D3(BJ) relaxations of a neutral species, with its vibrations, and its single points in four functionals and with spin–orbit coupling, and its ions at that structure, its Hartree–Fock orbitals and its dipole in small fields, in PySCF (13 atoms): 458 s on 4 vCPUs (AMD EPYC).", "ωB97X-D3(BJ) single points of a neutral and its cation, with the neutral's Hartree–Fock orbitals and G0W0 levels, in PySCF (13 atoms): 61 s on 4 vCPUs (AMD EPYC)."]}